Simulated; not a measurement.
{"formula": "CoSi", "space_group": "P2_13", "property": "dilute substitutional solute", "of": {"solute": "Zn"}, "method": {"name": "r²SCAN supercell, relaxed in a fixed cell and corrected for its strain", "program": "dft", "known_error": "In pure non-magnetic metals, plain r²SCAN missed 22 measured heats of solution by 0.13 eV on average and up to 0.5, 32 changes of volume by 0.6 Å³ and up to 3.8, with transition metals' the worst, and 18 bindings with a vacancy by 0.07 eV and up to 0.2, and all three heats at saturation were 0.3 to 0.7 eV too high; no compound was checked."}, "notes": ["One atom of Zn took the place of one of Si or Co in a supercell of 72 atoms that repeats every 9.8 Å, and the atoms were relaxed in the fixed cell. Each of two unlike sites was calculated.", "No site between the atoms was calculated. Each relaxation kept its starting symmetry, so a lower form with less would have been missed. Zero-point motion and the entropy of vibrations are left out."], "caution": "The crystal's structure or ground state is in some doubt; see the notes after the results.", "structure": {"cell": {"a": 4.383}, "sites": [["Co", "4a", 0.1043, 0.1043, 0.1043], ["Si", "4a", 0.4064, 0.4064, 0.4064]], "relaxed_in": "r²SCAN", "starting_structure": "a measured one from the Crystallography Open Database"}, "values": {"replaces": "Si", "heat_of_solution_from_its_element_eV": 0.28, "chemical_potential_of_the_replaced_atom_for_that_heat_from_its_element_eV": -0.96, "heat_of_solution_at_saturation_eV": 0.4, "change_of_volume_Å3_per_solute_atom": 3.4}, "ground_state": {"method": "r²SCAN", "program": "dft", "energy_above_hull_meV_per_atom": 0, "magnetic_order": "none"}, "notes_on_the_results": {"notes": ["Its heat of solution on Si is 0.28 eV, counted from hcp Zn (space group P6_3/mmc). That is for the growth of the host that favours the solute most, with a chemical potential, counted from the element at 0 K, of −0.96 eV for Si, in equilibrium with elemental Co. It would be 1.56 eV on Co, in the growth that favours each. At saturation the heat on Si is 0.40 eV, with chemical potentials, counted from the elements at 0 K, of −0.11 eV for Zn and −0.96 eV for Si, in equilibrium with solid Co₃Si (structure by analogy) and solid Co₂Zn₃ from our own calculations. The higher that is, the less dissolves.", "Relaxing moves the nearest atoms: 7 Co by 0.08 Å outwards on average; 6 Si by 0.04 Å inwards on average. By the cell's stress and the host's bulk modulus, each atom of Zn would swell the crystal by 3.4 Å³, or 33% of a mean atom's volume. The Zn has next to no moment.", "The whole cell has a net moment of 1.4 μB. The heat is that of this magnetic state, though a real metal may screen such moments, and the functional may overstate them.", "The remaining notes are on the crystal's structure and ground state.", "Learned potentials relaxed some other structures of this formula and put them higher, and DFT didn't calculate them, so one may still be lower."]}, "run_times": {"this_property": ["Choice of a supercell: 2 s on 16 vCPUs (AMD EPYC).", "r²SCAN single point, 3 runs (8 atoms, 1,944 k-points): 4 s each on one H100 GPU, summing to 11 s.", "r²SCAN single point, 3 runs (72 atoms): from 2.2 min to 5.9 min (both of those: 3×3×3 k-mesh, spin-polarised) on 16 vCPUs (AMD EPYC), summing to 14 min.", "r²SCAN single point (72 atoms, 6×6×6 k-mesh, spin-polarised): 9.0 min on 32 vCPUs (AMD EPYC).", "r²SCAN relaxation in a fixed cell, 5 runs (72 atoms, 3×3×3 k-mesh): from 60 s (4 steps) to 10 min (spin-polarised, 8 steps) on 16 vCPUs (AMD EPYC), summing to 16 min.", "Together these used 13 vCPU-hours and 11 s of an H100.", "Its runs, timed or not, include those on the perfect crystal, but not any shared ones behind its elements' energies and its competing phases."]}}